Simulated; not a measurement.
{"formula": "Na2MgUS4", "space_group": "P2/m", "property": "effective masses", "method": {"name": "r²SCAN without spin–orbit coupling or phonons, as the bare bands' conductivity masses, averaged over each edge's carriers at 300 K", "program": "The DFT code and BoltzTraP2 26.3.1"}, "notes": ["A carrier's mass is the harmonic mean over directions.", "The distance to the next band is the least at one k-point, among the states within 0.1 eV of the edge.", "A density-of-states mass is that of one band with both spins which would hold as many carriers.", "The moments are held in their order, which a real crystal may have lost at 300 K. Another order, even of nearly the same energy, can halve or double a heavy mass.", "Values are capped at 50 mₑ. A heavier mass is only rough, and the interpolation's noise can make it far too light.", "In reality an actinide's 5f bands are much changed by spin–orbit coupling and by correlation, which are left out, so the figures for any edge that is made of them are only a rough guide.", "Coordinates of k are in the reciprocal axes of the conventional cell.", "The remaining notes are on the crystal's structure and ground state.", "A partly filled 5f shell has several states in r²SCAN, and a calculation can end in one that is up to 0.1 eV per atom above the lowest, with another gap and another ranking of the magnetic orders.", "The ground state's moments on uranium are the spins alone, without the orbital moments that spin–orbit coupling brings. The real moments on uranium, and their order, may be quite different, or they may vanish.", "r²SCAN puts the filled 5f levels of uranium too high and the empty ones too low, so the real gap may be much wider than r²SCAN's.", "r²SCAN can choose the wrong magnetic order, or give one to a crystal that really has none."], "caution": "Some of these results are doubtful; see the notes after them.", "structure": {"cell": {"a": 6.634, "b": 3.968, "c": 6.971, "beta": 108.69}, "sites": [["Na", "1a", 0, 0, 0], ["Na", "1e", 0.5, 0.5, 0], ["Mg", "1f", 0, 0.5, 0.5], ["U", "1g", 0.5, 0, 0.5], ["S", "2m", 0.2373, 0, 0.7185], ["S", "2n", 0.252, 0.5, 0.2712]], "relaxed_in": "r²SCAN", "starting_structure": "a calculated one from the Alexandria database"}, "values": {"electron_mass_mₑ": 3.0, "electron_masses_by_direction_mₑ": {"along a": 1.8, "along b": 2.5, "normal to the ab plane": 33}, "electron_density_of_states_mass_mₑ": 2.4, "effective_density_of_conduction_states_at_300_K_per_cm3": 9.3e+19, "conduction_bottom_at": "zone-boundary point k = (0, 0.5, 0.5)", "distance_to_the_next_conduction_band_of_its_spin_eV": 0.17, "distance_to_the_conduction_bottom_of_the_other_spin_eV": 0.86, "hole_mass_mₑ": 1.9, "hole_masses_by_direction_mₑ": {"along b": 0.62, "at 8° from the normal to the bc plane": "over 50", "at 8° from c": "over 50"}, "hole_density_of_states_mass_mₑ": 5.3, "effective_density_of_valence_states_at_300_K_per_cm3": 3e+20, "valence_top_at": "zone-boundary point k = (0, 0, 0.5)", "distance_to_the_next_valence_band_of_its_spin_eV": 0.43, "distance_to_the_valence_top_of_the_other_spin_eV": 1.8}, "ground_state": {"method": "r²SCAN", "program": "dft", "energy_above_hull_meV_per_atom": 24, "magnetic_order": "ferromagnetic", "kind_of_order_is_decided_in_this_method": false}, "notes_on_the_results": {"notes": ["Holes, whose edge lies at the zone-boundary point k = (0, 0, 0.5): 0.62 mₑ along b, 180 at 8° from the normal to the bc plane and 490 at 8° from c, with a harmonic mean of 1.86. Their density-of-states mass, that of one band with both spins which would hold as many carriers as all their valleys do, is 5.26 mₑ. At the edge's own wavevector, the next band of its spin lies 0.59 eV lower. Among the states within 0.1 eV of the edge, that vertical distance falls to about 0.43 eV. The other spin's edge lies about 1.80 eV lower.", "HSE06 puts the conduction bottom at Γ, so the electrons' masses may differ from these.", "HSE06 puts the valence top at Γ, so the holes' masses may differ from these.", "The gap of these bands, 0.46 eV, is well under HSE06's, 2.37, so their edges may be other states than the real ones, or have other shapes.", "The remaining notes are on the crystal's structure and ground state.", "The magnetic order is undecided, since the lowest states are too close to rank with confidence.", "The magnetic order is in doubt, since the runs that ranked the orders may have filled the orbitals differently."], "on_the_method": {"known_error": "We have no test on magnets or on bands as narrow as its electrons', whose masses depend strongly on the functional, and whose real carriers often hop as small polarons."}}, "run_times": {"this_property": ["r²SCAN single point with band energies, 6 runs (8 atoms, 240 k-points, spin-polarised): from 15 s (bands at 98 k-points) to 36 s (bands at 293 k-points) on 16 vCPUs (Intel Xeon), summing to 2.5 min.", "BoltzTraP2, band interpolation and Boltzmann transport (8 atoms, 4 bands, 604 irreducible k-points): 10 s on 4 vCPUs (AMD EPYC).", "Together these used 40 vCPU-minutes."]}}